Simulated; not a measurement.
{"formula": "BaYAuS3", "space_group": "Cmcm", "property": "band gap under pressure", "method": {"name": "r²SCAN, from cells of slightly less and more volume with the shape and atoms relaxed, at 0 K", "program": "dft", "known_error": "In our tests of r²SCAN on nine mostly stiff crystals without moments, the gap's dE/d ln V was on average 1.0 eV from the measured one and its dE/dP 7 meV per GPa, though a soft crystal's error per GPa can be many times that."}, "notes": ["The slopes leave out spin–orbit coupling, which can change them.", "The remaining notes are on the crystal's structure and ground state.", "The gap in r²SCAN is typically 20 to 30% too narrow, by our tests."], "caution": "Some of these results are doubtful; see the notes after them.", "values": {"gap_slope_with_pressure_meV_per_GPa": -35.3, "gap_slope_with_log_volume_eV": 1.99, "least_direct_gap_slope_with_log_volume_eV": 0.99, "hydrostatic_bulk_modulus_GPa": 56.4}, "structure": {"cell": {"a": 4.102, "b": 13.726, "c": 10.343}, "sites": [["Ba", "4c", 0, 0.2541, 0.25], ["Y", "4a", 0, 0, 0], ["Au", "4c", 0, 0.5402, 0.25], ["S", "4c", 0, 0.9249, 0.25], ["S", "8f", 0, 0.3651, 0.5483]], "relaxed_in": "r²SCAN", "starting_structure": "a calculated one from the Open Quantum Materials Database"}, "ground_state": {"method": "r²SCAN", "program": "dft", "energy_above_hull_meV_per_atom": 72, "band_gap_eV": 1.95, "band_gap_with_spin_orbit_eV": 1.93, "magnetic_order": "none"}, "notes_on_the_results": {"notes": ["With 2% less and more volume (steps of 0.02 in ln V), and the shape and atoms relaxed, the pressure changes by +1.19 and −1.07 GPa, which is a bulk modulus of 56.4 GPa. Each 1% of volume changes a by 0.29%, b by 0.38% and c by 0.34%.", "The r²SCAN gap changes by −37 meV when squeezed and by +42 meV when stretched, so dE/d ln V is 1.99 eV and dE/dP is −35.3 meV per GPa.", "The least direct gap changes by −17 meV when squeezed and by +23 meV when stretched, so its dE/d ln V is 0.99 eV and its dE/dP is −17.6 meV per GPa.", "A slope of under 1 eV in the volume is within the method's error, so even its sign is unsure."]}, "run_times": {"this_property": ["r²SCAN relaxation in a fixed cell, 6 runs (12 atoms, 144 k-points): from 8 s (4 steps) to 27 s (5 steps) on 16 vCPUs, summing to 88 s.", "r²SCAN single point with band energies, 3 runs (12 atoms, 48 k-points, bands at 31 k-points): 15 s each on 4 vCPUs (AMD EPYC), summing to 45 s.", "Together these used 26 vCPU-minutes."]}}